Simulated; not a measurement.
{"formula": "SnP2N4", "space_group": "Cmm2", "property": "relaxed structure and formation energy", "method": {"name": "r²SCAN", "program": "dft", "known_error": "On compounds other than oxides and halides in our tests, it missed measured formation enthalpies by 0.06 eV per atom and volumes by 1.6% on average. Its competing phases and elements may have used one too. Put on one zero, their energies agreed within 0.13 meV per atom in nine of ten, but about one magnetic run in fifty ended in another state."}, "notes": ["A learned potential took the relaxation's first steps, and DFT finished it. No distortion of lower symmetry was looked for, except any that an order of spins or orbitals brings, so the crystal may be unstable against one.", "The values with spin–orbit coupling rest on a further run, with no atom moved. All the others leave it out.", "The hull is built from a list of measured and predicted phases of these elements, in the same method. Most of those were relaxed by a learned potential and then loosely by DFT, which in a few left the potential's cell as it was.", "A label such as Sn1 counts that element's sites, in the structure's order.", "The formation energy is relative to grey Sn, black P (measured enthalpies usually start from red P or else from white P, which lies higher) and N₂ molecules.", "Our list of phases has no other structure of this formula, so none was compared.", "The gap in r²SCAN is typically 20 to 30% too narrow, by our tests."], "caution": "Some of these results are doubtful; see the notes after them.", "structure": {"cell": {"a": 11.743, "b": 11.845, "c": 8.249}, "sites": [["Sn", "4d", 0.1478, 0, 0], ["Sn", "4e", 0, 0.1492, 0.2921], ["Sn", "4e", 0, 0.349, 0.7813], ["P", "4c", 0.25, 0.25, 0.3981], ["P", "4c", 0.25, 0.25, 0.8948], ["P", "8f", 0.124, 0.3778, 0.1465], ["P", "8f", 0.1284, 0.1237, 0.6404], ["N", "4d", 0.1421, 0, 0.7278], ["N", "4d", 0.3571, 0, 0.2188], ["N", "4e", 0, 0.1443, 0.5646], ["N", "4e", 0, 0.3536, 0.0592], ["N", "8f", 0.1364, 0.2158, 0.7915], ["N", "8f", 0.1377, 0.2791, 0.2833], ["N", "8f", 0.2168, 0.1399, 0.4991], ["N", "8f", 0.2179, 0.3633, 0.9974]], "relaxed_in": "r²SCAN", "before_relaxation": {"source": "a calculated one from the Open Quantum Materials Database", "space_group": "Cmm2", "cell": {"a": 11.712, "b": 11.799, "c": 8.232}, "sites": [["Sn", "4d", 0.1443, 0, 0], ["Sn", "4e", 0, 0.1455, 0.2847], ["Sn", "4e", 0, 0.3528, 0.7734], ["P", "4c", 0.25, 0.25, 0.395], ["P", "4c", 0.25, 0.25, 0.8914], ["P", "8f", 0.1241, 0.3781, 0.1437], ["P", "8f", 0.1286, 0.1237, 0.6367], ["N", "4d", 0.1413, 0, 0.7263], ["N", "4d", 0.3561, 0, 0.221], ["N", "4e", 0, 0.1447, 0.5587], ["N", "4e", 0, 0.3551, 0.0543], ["N", "8f", 0.1356, 0.2167, 0.7878], ["N", "8f", 0.137, 0.2775, 0.2793], ["N", "8f", 0.2195, 0.1378, 0.4962], ["N", "8f", 0.2187, 0.3645, 0.9939]]}}, "values": {"formation_energy_eV_per_atom": -0.462, "energy_above_hull_meV_per_atom": 0, "cohesive_energy_eV_per_atom": 4.63, "band_gap_eV": 3.3, "density_g_per_cm3": 4.11, "volume_Å3_per_atom": 13.66, "magnetic_order": "none", "formation_energy_with_spin_orbit_eV_per_atom": -0.458, "band_gap_with_spin_orbit_eV": 3.26, "dimensions_of_bonding": 3, "is_polar": true, "nearest_neighbours_Å": {"P–N": 1.57, "Sn–N": 2.23}, "neighbours": {"Sn1 and Sn2": "3 N at 2.23 to 2.26 Å [SnN₃ trigonal pyramid]", "Sn3": "3 N (2 at 2.25 and 1 at 2.29 Å) [SnN₃ trigonal pyramid]", "P1, P2, P3 and P4": "4 N at 1.57 to 1.66 Å", "N1, N3, N4, N5, N6 and N8": "2 P at 1.63 to 1.66 Å (124 to 132° apart) and 1 Sn at 2.23 to 2.29 Å", "N2 and N7": "2 P at 1.57 to 1.60 Å (130 to 133° apart)"}, "shortest_distances_of_other_pairs_Å": {"Sn–Sn": 3.46}, "lowest_mixture_of_other_formulas": [{"formula": "P3N5", "space_group": "C2/c", "share_of_atoms": 0.762, "formation_energy_eV_per_atom": -0.421, "structure_is_from": "the Materials Project"}, {"formula": "Sn", "share_of_atoms": 0.143}, {"formula": "N2", "space_group": "Pa-3", "share_of_atoms": 0.095, "formation_energy_eV_per_atom": -0.016, "structure_is_from": "the Materials Project"}], "energy_above_that_mixture_meV_per_atom": -139}, "notes_on_the_results": {"notes": ["Through its 3 N, each Sn shares corners with 6 P. Through its 4 N, P1 shares corners with 2 Sn and 4 P (P–N–P 128 to 130°). Through its 4 N, P2 shares corners with 4 Sn and 4 P (P–N–P 127 to 128°). Through their 4 N, P3 and P4 each share corners with 3 Sn and 4 P (P–N–P 124 to 133°).", "The relaxed crystal is itself among the listed phases, one from OQMD.", "No moments survive from a start with parallel spins.", "Whether the band gap is direct is left open, since the calculated cell is nearly 2 copies of a smaller one, whose bands it folds together."]}, "run_times": {"relaxation_and_ground_state": ["The learned potential PET-MAD, first guess at the structure, which DFT may not use (42 atoms): 20 s on 4 vCPUs (Intel Xeon).", "r²SCAN single point, 2 runs (42 atoms): 21 s (3×3×3 k-mesh, spin-polarised) and 34 s (96 k-points) on 16 vCPUs (AMD EPYC).", "r²SCAN single point (42 atoms, 16 k-points): 26 s on 4 vCPUs (AMD EPYC).", "r²SCAN relaxation (42 atoms, 3×3×3 k-mesh, 7 steps): 28 s on 16 vCPUs (AMD EPYC).", "r²SCAN single point with band energies, 2 runs (42 atoms, 3×3×3 k-mesh): 28 s (bands at 34 k-points) and 31 s (bands at 23 k-points) on 16 vCPUs (AMD EPYC).", "r²SCAN+SOC single point with band energies (42 atoms, 16 k-points, bands at 9 k-points): 48 s on 16 vCPUs (AMD EPYC).", "Together these used 54 vCPU-minutes."]}}